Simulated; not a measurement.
{"formula": "La4NS3", "space_group": "Cmmm", "property": "optical response and colour of a metal", "method": {"name": "r²SCAN", "program": "dft", "known_error": "In our tests on 21 metals, its reflectance near 633 nm missed the measured one by 4 percentage points in the median, but by 19 to 28 in copper, TiN and AuAl₂, and in an earlier test by 38 in VN."}, "notes": ["The spectrum is that of independent particles, without local fields or spin–orbit coupling. The free electrons' damping isn't calculated, but taken as 0.1 eV. The transitions between bands are smeared by 0.1 eV, and their lifetimes, which would smooth peaks and dips, are left out.", "A reflectance is a flat surface's at normal incidence, and the colour is that of its mirror reflection in daylight. They and ε are means over polarisations. The film is free-standing and has that mean ε, and the sunlight is AM1.5G. The sphere is far smaller than the wavelength, and a value for a range is a mean over photon energy. The dip is the lowest clear local minimum from 390 to 750 nm, and its place is only rough.", "r²SCAN misplaces the f levels of La, so the transitions from or to them are unreliable.", "The lowest plasmon is taken as the first energy at which ε₁ rises through zero with an ε₂ under 2, or under 5 if that zero is sharp. The strongest peak of energy loss can lie far higher."], "structure": {"cell": {"a": 8.234, "b": 11.515, "c": 4.019}, "sites": [["La", "4g", 0.2804, 0, 0], ["La", "4j", 0, 0.2672, 0.5], ["N", "2c", 0.5, 0, 0.5], ["S", "2d", 0, 0, 0.5], ["S", "4e", 0.25, 0.25, 0]], "relaxed_in": "r²SCAN", "starting_structure": "a calculated one from the Alexandria database"}, "values": {"unscreened_plasma_energy_of_free_electrons_eV": 3.19, "least_unscreened_plasma_energy_over_polarisations_eV": 3.09, "polarisation_of_plasmon_and_onset": "none, as they are those of the mean ε", "lowest_plasmon_eV": 2.12, "interband_onset_eV": null, "width_of_clear_window_above_plasmon_eV": 0.0, "reflectance_percent": {"450 nm": 15, "550 nm": 7, "633 nm": 44, "650 nm": 51}, "permittivity_at_633_nm": {"ε1": -1.5, "ε2": 1.7}, "dip_in_reflectance": {"wavelength_nm": 540, "reflectance_percent": 7}, "interband_ε2": {"0.5 eV": 69, "0.75 eV": 38, "1 eV": 14, "1.25 eV": 6.8, "1.5 eV": 3.9, "2 eV": 1.5, "3 eV": 3.1, "5 eV": 3.9}, "plasmonic_quality_−ε1/ε2_at_633_nm": 0.86, "colour_CIELAB": {"L*": 46, "a*": 42, "b*": 2, "C*": 42}, "sunlight_absorbed_by_an_opaque_piece_percent": 49, "daylight_through_a_10_nm_film_percent": 85, "width_of_hyperbolic_range_eV": 0.0, "absorption_of_a_small_sphere_in_water_um2_per_um3": {"400 to 700 nm": 24, "700 to 1350 nm": 19}, "mean_interband_ε2_from_800_to_2500_nm": 22}, "ground_state": {"method": "r²SCAN", "program": "dft", "energy_above_hull_meV_per_atom": 35, "magnetic_order": "none"}, "notes_on_the_results": {"notes": ["The free electrons' plasma energy is 3.19 eV (3.3 along a, 3.1 along b and 3.2 along c). With the transitions between bands, the lowest plasmon lies at 2.12 eV, where the mean ε₁ rises through zero and ε₂, with the free electrons' part, is 1.5. By axis, the lowest plasmons are: 2.07 eV along a, 2.12 eV along b and 2.16 eV along c.", "Up to 8 eV, the mean ε₂ of the transitions between bands has a local peak of 8.9 at 6.0 eV. It is already over 1 at 0.3 eV, the lowest energy that is looked at, so no onset is given. It is over 1 at the plasmon, so no clear window, in which it would stay under 1, opens there.", "At 633 nm, by axis, ε is −1.2 + 1.5i along a, −1.2 + 1.9i along b and −2.1 + 1.7i along c. Depending on the polarisation, it reflects 40% along a, 39% along b and 53% along c, a contrast of 15 points by the unrounded values.", "Between 0.5 and 5 eV, a small sphere of it in water absorbs with its most prominent peak at 1.81 eV, where its cross-section for each volume is 82 μm² per μm³ and ε is −2.9 + 2.1i for the polarisation that absorbs most. The sphere's plasmon needs ε₁ near −3.5 and a small ε₂.", "From 7.06 eV to 7.46 eV, ε₁ is negative for one polarisation and positive for another, and that is the widest of several such stretches. But to count as hyperbolic it has to be larger in size than ε₂ in both, and no such range is 0.05 eV wide. Within that stretch it comes nearest at 7.18 eV, where ε is 0.60 + 8.0i along a, −0.35 + 7.9i along b and −0.58 + 7.6i along c."]}, "run_times": {"this_property": ["r²SCAN single point with independent-particle optics (8 atoms, 324 k-points, 136 bands, k·p interpolation between the k-points): 2.5 min on 4 vCPUs (Intel Xeon)."]}}